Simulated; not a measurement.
{"formula": "La4PNTe2", "space_group": "P2/m", "property": "optical response and colour of a metal", "method": {"name": "r²SCAN+rVV10", "program": "dft", "known_error": "In our tests on 21 metals, its reflectance near 633 nm missed the measured one by 4 percentage points in the median, but by 19 to 28 in copper, TiN and AuAl₂, and in an earlier test by 38 in VN."}, "notes": ["The spectrum is that of independent particles, without local fields or spin–orbit coupling. The free electrons' damping isn't calculated, but taken as 0.1 eV. The transitions between bands are smeared by 0.1 eV, and their lifetimes, which would smooth peaks and dips, are left out.", "A reflectance is a flat surface's at normal incidence, and the colour is that of its mirror reflection in daylight. They and ε are means over polarisations. The film is free-standing and has that mean ε, and the sunlight is AM1.5G. The sphere is far smaller than the wavelength, and a value for a range is a mean over photon energy. The dip is the lowest clear local minimum from 390 to 750 nm, and its place is only rough.", "r²SCAN+rVV10 misplaces the f levels of La, so the transitions from or to them are unreliable.", "The lowest plasmon is taken as the first energy at which ε₁ rises through zero with an ε₂ under 2, or under 5 if that zero is sharp. The strongest peak of energy loss can lie far higher. Over 8 eV ε₁ often grazes zero, so the plasmon can be many eV wide, and another zero could have counted. Its energy hasn't been tested against measurement."], "values": {"unscreened_plasma_energy_of_free_electrons_eV": 2.51, "least_unscreened_plasma_energy_over_polarisations_eV": 1.6, "polarisation_of_plasmon_and_onset": "in the direction in which the crystal conducts best", "lowest_plasmon_eV": 14.11, "interband_onset_eV": null, "reflectance_percent": {"450 nm": 27, "550 nm": 26, "633 nm": 22, "650 nm": 21}, "permittivity_at_633_nm": {"ε1": 6.0, "ε2": 3.2}, "dip_in_reflectance": {"wavelength_nm": 710, "reflectance_percent": 19}, "interband_ε2": {"0.5 eV": 20, "0.75 eV": 8.2, "1 eV": 9.4, "1.25 eV": 9.9, "1.5 eV": 5.5, "2 eV": 3.2, "3 eV": 5.6, "5 eV": 8.1}, "colour_CIELAB": {"L*": 57, "a*": -3, "b*": -3, "C*": 4}, "sunlight_absorbed_by_an_opaque_piece_percent": 67, "daylight_through_a_10_nm_film_percent": 61, "width_of_hyperbolic_range_eV": 0.03, "absorption_of_a_small_sphere_in_water_um2_per_um3": {"400 to 700 nm": 8.5, "700 to 1350 nm": 12}, "mean_interband_ε2_from_800_to_2500_nm": 9.5}, "structure": {"cell": {"a": 7.24, "b": 4.187, "c": 7.737, "beta": 108.16}, "sites": [["La", "2m", 0.2849, 0, 0.803], ["La", "2n", 0.2569, 0.5, 0.2046], ["P", "1a", 0, 0, 0], ["N", "1e", 0.5, 0.5, 0], ["Te", "1f", 0, 0.5, 0.5], ["Te", "1g", 0.5, 0, 0.5]], "relaxed_in": "r²SCAN+rVV10", "starting_structure": "a calculated one from the Alexandria database"}, "ground_state": {"method": "r²SCAN+rVV10", "program": "dft", "energy_above_hull_meV_per_atom": 105, "magnetic_order": "none"}, "notes_on_the_results": {"notes": ["The free electrons' plasma energy is 2.51 eV (3.0 at 3° from a, 2.7 along b and 1.6 nearly perpendicular to the ab plane). The plasmon is given for light polarised in the direction in which the crystal conducts best. That polarisation's ε₁ first rises through zero at 1.46 eV, but with an ε₂ of 3.4 that is too damped to count as a plasmon. With such a loss a zero counts only if its width is under a fifth of its energy, and this one's width is 0.45 eV. The lowest zero that is sharp, or has little loss, is the plasmon at 14.11 eV.", "Up to 8 eV, the mean ε₂ of the transitions between bands has a local peak of 11 at 4.1 eV. For light polarised in the direction in which the crystal conducts best, the ε₂ of the transitions between bands is already over 1 at 0.3 eV, the lowest energy that is looked at, so no onset is given. A clear window, in which it stays under 1 just above the plasmon, is looked for only where the plasmon lies under 5 eV.", "At 633 nm, depending on the polarisation, the reflectance runs from 20 to 24%, a contrast of 4 points.", "Between 0.5 and 5 eV, a small sphere of it in water absorbs with its most prominent peak at 1.42 eV, where its cross-section for each volume is 18 μm² per μm³ and ε is −0.56 + 4.0i for the polarisation that absorbs most. By 5 eV that cross-section has risen further, to 41. The sphere's plasmon needs ε₁ near −3.5 and a small ε₂.", "From 0.57 eV to 1.48 eV, ε₁ is negative for one polarisation and positive for another, and that is the widest of several such stretches. But to count as hyperbolic it has to be larger in size than ε₂ in both, and no such range is 0.05 eV wide. Within that stretch it comes nearest at 0.67 eV, where ε is −14 + 12i along b and 4.8 + 4.2i nearly perpendicular to the ab plane."]}, "run_times": {"this_property": ["r²SCAN+rVV10 single point with independent-particle optics (8 atoms, 280 k-points, 140-point k-mesh for the optics, 153 bands, k·p interpolation between the k-points): 80 s on 16 vCPUs (Intel Xeon)."]}}